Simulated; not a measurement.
{"formula": "K4RuO5", "space_group": "C2", "property": "relaxed structure and formation energy", "method": {"name": "r²SCAN", "program": "dft", "known_error": "On oxides and halides in our tests, it missed measured formation enthalpies by 0.07 eV per atom and volumes by 1% on average. Its competing phases and elements may have used any of our builds. Put on one zero, their energies agreed within 0.13 meV per atom in nine of ten, but about one magnetic run in fifty ended in another state."}, "notes": ["A learned potential took the relaxation's first steps, and DFT finished it. No distortion of lower symmetry was looked for, except any that an order of spins or orbitals brings, so the crystal may be unstable against one.", "The hull is built from a list of measured and predicted phases of these elements, in the same method. Most of those were relaxed by a learned potential and then loosely by DFT, which in a few left the potential's cell as it was.", "In our tests the cohesive energies of 22 transition metals missed by 0.4 eV per atom on average, and a compound carries its elements' errors in proportion.", "A label such as K1 counts that element's sites, in the structure's order.", "The formation energy is relative to bcc K, hcp Ru and O₂ molecules.", "Its gap is called direct or indirect in the zone of the magnetic cell, which is twice as large as the crystal's primitive cell and folds its bands.", "The calculation leaves out spin–orbit coupling, which is strong on Ru, and can change or remove the moments, and with them the order and any gap.", "r²SCAN can choose the wrong magnetic order, or give one to a crystal that really has none."], "caution": "Some of these results are doubtful; see the notes after them.", "values": {"formation_energy_eV_per_atom": -1.483, "energy_above_hull_meV_per_atom": 25, "cohesive_energy_eV_per_atom": 3.87, "band_gap_eV": 1.35, "gap_is_direct": false, "least_direct_gap_eV": 1.36, "density_g_per_cm3": 3.12, "volume_Å3_per_atom": 17.93, "magnetic_order": "antiferromagnetic", "kind_of_order_is_decided_in_this_method": true, "net_moment_μB_per_formula_unit": 0.0, "dimensions_of_bonding": 3, "is_polar": true, "nearest_neighbours_Å": {"Ru–O": 1.79, "K–O": 2.55}, "neighbours": {"K1": "5 O at 2.55 to 2.89 Å [1 more O at 3.47 Å]", "K2": "6 O (5 at 2.57 to 2.78 and 1 at 3.43 Å) and 1 K at 3.33 Å", "Ru": "5 O (1 at 1.79, 2 at 1.81 and 2 at 1.96 Å) [RuO₅ trigonal bipyramid]", "O1": "1 Ru at 1.79 Å and 4 K (2 at 2.55 and 2 at 2.78 Å)", "O2": "1 Ru at 1.96 Å and 5 K at 2.62 to 2.89 Å", "O3": "1 Ru at 1.81 Å and 5 K (3 at 2.57 to 2.67 and 2 at 3.43 to 3.47 Å)"}, "shortest_distances_of_other_pairs_Å": {"K–Ru": 3.53}, "lowest_mixture_of_other_formulas": [{"formula": "K6Ru2O9", "space_group": "Pnma", "share_of_atoms": 0.85, "formation_energy_eV_per_atom": -1.501, "structure_is_by_analogy": true}, {"formula": "K2O", "space_group": "Fm-3m", "share_of_atoms": 0.15, "formation_energy_eV_per_atom": -1.167, "structure_is_from": "the Materials Project"}], "energy_above_that_mixture_meV_per_atom": -32}, "structure": {"cell": {"a": 11.13, "b": 5.617, "c": 7.562, "beta": 130.65}, "sites": [["K", "4c", 0.1199, 0, 0.8308], ["K", "4c", 0.1958, 0.5366, 0.6034], ["Ru", "2a", 0, 0.4814, 0], ["O", "2a", 0, 0.1629, 0], ["O", "4c", 0.0731, 0.4926, 0.824], ["O", "4c", 0.1847, 0.6179, 0.2458]], "relaxed_in": "r²SCAN", "before_relaxation": {"source": "a calculated one from the Alexandria database", "space_group": "I4", "cell": {"a": 8.174, "c": 5.515}, "sites": [["K", "8c", 0.1066, 0.296, 0], ["Ru", "2a", 0, 0, 0.4454], ["O", "2a", 0, 0, 0.1157], ["O", "8c", 0.0693, 0.2212, 0.514]]}}, "notes_on_the_results": {"notes": ["The crystal's relaxation began in space group I4 with 10 atoms in the primitive cell, and didn't keep that symmetry.", "The crystal lies 25 meV per atom above another structure of this formula, one built by analogy with a form of K₄MoO₅, in space group P-1. That structure has a formation energy of −1.508 eV per atom and 17.6 Å³ per atom, and is listed with 60 atoms in its primitive cell. On its own mesh of k-points, that structure's gap is 1.2 eV in r²SCAN (a full calculation may find another magnetic order, and a gap that differs by about 1 eV).", "Without a U, the gap in r²SCAN of a compound with moments on an open d shell can be several times too narrow."]}, "run_times": {"relaxation_and_ground_state": ["The learned potential PET-MAD, first guess at the structure, which DFT may not use (10 atoms): 12 s on 4 vCPUs (AMD EPYC).", "r²SCAN single point, 10 runs: from 9 s (10 atoms, 160 k-points, light settings) to 26 s (10 atoms, 192 k-points, spin-polarised, light settings) on 4 vCPUs (Intel Xeon), summing to 3.2 min.", "r²SCAN single point, 13 runs (spin-polarised): from 11 s (20 atoms, 80 k-points, light settings) to 54 s (20 atoms, 96 k-points, light settings) on 16 vCPUs, summing to 7.1 min.", "r²SCAN relaxation, 7 runs: from 10 s (10 atoms, 256 k-points, 12 steps) to 2.0 min (20 atoms, 128 k-points, spin-polarised, 12 steps) on 16 vCPUs, summing to 4.3 min.", "r²SCAN single point with band energies, 2 runs (20 atoms, 120 k-points, spin-polarised): 54 s (bands at 46 k-points) and 89 s (bands at 64 k-points) on 16 vCPUs (Intel Xeon).", "Together these used 3.9 vCPU-hours."]}}